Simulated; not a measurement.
{"material": "amorphous Zr₃₈Nb₃₃Hf₂₉ oxide", "nominal_atomic_percent": {"Hf": 9.16, "Nb": 10.43, "O": 68.4, "Zr": 12.01}, "how_its_cells_were_made": "The learned potential PET-MAD-S 1.6 cooled 6 melts of about 99 atoms (starting temperature 4200 to 4500 K) at 93 to 99 K/ps, with its pressure corrected to DFT's, to 45% of their starting temperature, and then to 300 K in a few ps. VASP, in r²SCAN+rVV10 without spin, then relaxed each glass's atoms and volume at 0 K. Springs kept the hot anions from pairing. So fast a quench leaves more disorder than a real glass has, and the composition may really crystallise or unmix.", "cell": "Number 4 of 6. One cell's values scatter about the glass's.", "atoms_in_the_cell": {"Hf": 9, "Nb": 10, "O": 67, "Zr": 12}, "structure": {"method": "A learned potential's quench, last relaxed in r²SCAN+rVV10 by our DFT code.", "cubic_cell_side_angstrom": 10.696, "positions_angstrom": {"Hf": [[1.1, 8.76, 0.93], [2.37, 3.66, 5.01], [5.7, 4.35, 7.73], [1.13, 1.23, 7.42], [7.62, 6.56, 2.26], [2.61, 5.73, 2.48], [7.69, 3.46, 0.09], [2.44, 4.82, 7.85], [5.36, 5.87, 10.57]], "Nb": [[10.59, 1.08, 10.52], [5.92, 7.88, 8.16], [9.18, 3.77, 7.22], [5.09, 5.76, 4.75], [10.69, 5.97, 4.71], [3.5, 10.37, 9.8], [7.03, 9.1, 4.91], [6.52, 1.23, 6.67], [4.2, 2.97, 0.41], [0.45, 5.41, 10.1]], "O": [[7.69, 3.7, 8.37], [10.52, 10.46, 8.62], [9.62, 8.02, 7.93], [4.03, 6.93, 3.58], [5.73, 2.28, 1.21], [10.31, 4.57, 8.4], [3.15, 9.29, 4.65], [8.34, 10.4, 6.06], [0.28, 2.03, 1.51], [6.44, 4.7, 5.84], [7.9, 0.11, 3.78], [8.9, 1.82, 10.36], [0.23, 7.31, 10.42], [0.47, 10.66, 5.87], [9.61, 4.39, 0.18], [8.12, 8.17, 3.69], [8.1, 3.38, 2.05], [4.47, 9.81, 0.66], [1.78, 8.49, 6.57], [7.23, 5.46, 0.58], [1.92, 4.29, 9.76], [1.48, 6.9, 3.89], [10.08, 10.03, 0.56], [3.74, 4.5, 3.79], [2.23, 2.92, 6.98], [7.3, 8.92, 9.32], [4.0, 4.95, 1.0], [1.18, 5.1, 6.01], [5.78, 3.82, 9.94], [9.3, 5.55, 3.2], [3.79, 1.6, 9.86], [7.25, 0.7, 8.21], [2.69, 0.07, 7.82], [2.23, 8.92, 9.69], [1.83, 0.16, 0.44], [5.78, 9.47, 3.42], [6.44, 5.26, 3.4], [6.23, 2.31, 4.07], [5.77, 7.34, 1.61], [4.44, 7.66, 7.04], [10.21, 2.25, 6.69], [1.99, 9.63, 2.63], [2.71, 7.52, 1.46], [7.23, 10.57, 1.32], [10.57, 8.34, 2.51], [0.85, 2.0, 9.24], [6.03, 7.39, 5.01], [4.16, 5.2, 8.8], [0.98, 5.23, 1.28], [7.18, 8.5, 6.85], [7.91, 2.4, 5.95], [4.02, 0.5, 2.78], [10.53, 10.68, 3.46], [1.08, 4.42, 3.57], [2.91, 2.68, 1.65], [10.24, 7.63, 5.27], [3.96, 4.91, 6.27], [9.56, 2.79, 3.94], [9.13, 4.87, 5.71], [5.09, 7.71, 9.92], [8.19, 8.1, 1.12], [1.91, 1.88, 4.33], [5.56, 10.45, 5.85], [5.25, 2.43, 7.22], [6.51, 6.14, 8.49], [1.38, 6.37, 8.45], [4.81, 9.75, 8.53]], "Zr": [[3.92, 8.83, 2.73], [7.65, 3.71, 4.23], [9.0, 9.66, 2.31], [3.63, 9.44, 6.57], [10.22, 3.83, 2.17], [6.45, 8.94, 0.43], [2.04, 1.02, 2.52], [9.6, 1.02, 4.95], [0.8, 8.29, 8.3], [8.65, 9.71, 8.01], [6.01, 0.84, 2.77], [0.99, 8.99, 4.47]]}}, "density": {"method": "The volume that VASP's r²SCAN+rVV10 gave after the learned potential's quench.", "known_error": "It was 4% from the measured density (root mean square) in 45 oxide glasses and dense films.", "g_per_cm3": 6.38}, "thermal_conductivity": {"method": "Calculated by the harmonic theory of Allen and Feldman, in r²SCAN+rVV10 without spin, by our plane-wave PAW DFT code. That relaxed the cell's atoms again at its volume, to 0.003 eV/Å, and found its force constants by perturbation theory, at 500 eV and Γ. They were interpolated to 4×4×4 wavevectors, with the long-ranged forces of the Born charges. A mode's diffusivity sums its couplings to the others by the heat flux, and we gave that sum's delta function a Gaussian's standard deviation of 1.2 meV, which is four spacings of the lower half of the modes. The modes have Bose–Einstein statistics, and the structure is frozen at every temperature. Anharmonicity, the long free paths of sound waves, any electrons' heat and a film's interfaces are left out.", "known_error": "It usually reads low, and it failed its check on films. For about 55 bulk oxide glasses at room temperature, it gave a median 0.8 of the measured value, and 0.65 to 1.1 for eight in ten. About a quarter of those were measured as diffusivities, which we multiplied by our own heat capacities. For 19 oxide and nitride films the median was 0.8 too, but that range was 0.5 to 1.6, and it predicted the changes between one laboratory's films no better than assuming none. In–Zn and In–Ga–Zn oxides read 0.45 to 0.75, and no oxide of Hf or Zr could be checked. Other temperatures are nearly unchecked, and the cold values can be much lower still, as Si₃N₄'s was at 100 K.", "at_300_k_w_per_m_k": 0.886, "along_x_y_and_z_at_300_k_w_per_m_k": [0.904, 0.814, 0.94], "by_temperature_w_per_m_k": {"100 K": 0.411, "150 K": 0.589, "200 K": 0.722, "250 K": 0.817, "300 K": 0.886, "400 K": 0.973, "500 K": 1.02, "600 K": 1.05}}, "dielectric_response": {"method": "Perturbation theory in r²SCAN+rVV10 by our DFT code, on a shifted 2×2×2 mesh, with the ions' part from the harmonic modes at Γ. One soft mode can dominate that part in a cell.", "known_error": "These weren't themselves checked against measurements. In 356 oxide cells both constants were a median 2% above those of a method in VASP, whose static constant erred by about 25% against measured oxides. That one was 1.6 to 1.8 times too high for five of nine films with much La or Zr, and only 0.4 to 0.6 of the four highest measured constants, those of Nb₂O₅, SrTa₂O₆, LaLuO₃ and a bismuth borate.", "electronic_dielectric_constant": 4.76, "static_dielectric_constant": 23.5, "mean_born_charges_e": {"Hf": 5.32, "Nb": 5.98, "O": -2.55, "Zr": 5.24}}, "run_times": ["r²SCAN+rVV10 relaxation, perturbation theory with a field and Allen–Feldman sums in our DFT code (98 atoms): 642 s on 16 vCPUs (AMD EPYC)."]}